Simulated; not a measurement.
{"formula": "Sb4Se3S3", "space_group": "P2_1/m", "property": "core-level binding energy in X-ray photoemission", "of": {"line": "S 2p3/2"}, "method": {"name": "HSE06 without the valence electrons' spin–orbit coupling, with a core electron taken out of one atom in a supercell of 60 atoms, and the valence electrons relaxed (ΔSCF)", "program": "dft", "known_error": "In our tests without moments, this calculation in HSE06 missed 25 measured lines of B to Ti by 0.45 eV on average, mostly on the low side."}, "notes": ["The hole leaves the supercell charged. The DFT code adds 0.14 eV for its periodic images, with the electrons' permittivity of 8.6 to 14.6 that it gives in r²SCAN.", "Counted from the valence band's top, an energy tells as much of that top as of the atom's charge, and a spectrum that is counted from the Fermi level would lie higher.", "The sites of S are numbered as the structure lists them, and a value without a site is the mean over its atoms.", "The energies are the calculation's own, with no measured line to set their scale. In the supercell, the DFT code's search for a lower state of the electrons was off. Satellites, vibrations and surfaces are left out.", "The remaining notes are on the crystal's structure and ground state.", "Without spin–orbit coupling, a narrow gap in r²SCAN+rVV10 of a compound of Sb, Te, Hg or Tl can be too wide as well as too narrow."], "structure": {"cell": {"a": 11.366, "b": 3.913, "c": 11.876, "beta": 91}, "sites": [["Sb", "2e", 0.0246, 0.25, 0.3555], ["Sb", "2e", 0.4655, 0.25, 0.858], ["Sb", "2e", 0.6762, 0.25, 0.5312], ["Sb", "2e", 0.8296, 0.25, 0.0269], ["Se", "2e", 0.443, 0.25, 0.3698], ["Se", "2e", 0.697, 0.25, 0.2094], ["Se", "2e", 0.817, 0.25, 0.7128], ["S", "2e", 0.0586, 0.25, 0.8836], ["S", "2e", 0.1237, 0.25, 0.5415], ["S", "2e", 0.3784, 0.25, 0.0462]], "relaxed_in": "r²SCAN+rVV10", "starting_structure": "an ordered model of a disordered alloy, made by putting other elements into a structure from the Materials Project or the Crystallography Open Database and relaxing it with the learned potential PET-OMat"}, "values": {"binding_energy_from_the_valence_band_top_eV": 160.4, "binding_energy_from_the_valence_band_top_by_site_eV": {"S1": 160.4, "S2": 160.39, "S3": 160.39}, "counted_from": "the valence band's top"}, "ground_state": {"method": "r²SCAN+rVV10", "program": "dft", "energy_above_hull_meV_per_atom": 1, "magnetic_order": "none"}, "notes_on_the_results": {"notes": ["The same calculation in plain r²SCAN gives a mean of 162.65 eV. Part of that difference is the core's own, and alike in all of the element's crystals.", "The energies include +0.13 eV, by which a finer search of the k-points moves their zero in the ground state's own functional."]}, "run_times": {"this_property": ["HSE06 single point (20 atoms, 12 k-points): 30 s on 16 vCPUs (AMD EPYC).", "r²SCAN DFPT permittivity and Born charges with their ground state (20 atoms, 81 k-points, further k-points of its own for the field's response): 2.9 min on 16 vCPUs (AMD EPYC).", "pydefect, image-charge correction: 1 s on 4 vCPUs (Intel Xeon).", "HSE06 ΔSCF core-level binding energy from a ground state and a spin-polarised core-hole run, 3 runs (60 atoms, 4 k-points): 27 to 48 min each on 32 vCPUs (Intel Xeon), summing to 2.0 h.", "r²SCAN+rVV10 single point (20 atoms, 12 k-points): 9 s on 4 vCPUs (AMD EPYC).", "r²SCAN single point (20 atoms, 12 k-points): 10 s on 4 vCPUs (AMD EPYC).", "r²SCAN ΔSCF core-level binding energy from a ground state and a spin-polarised core-hole run, 3 runs (60 atoms, 4 k-points): 74 s to 1.9 min each on 16 vCPUs (AMD EPYC), summing to 4.9 min.", "Together these used 65 vCPU-hours."]}}